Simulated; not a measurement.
{"formula": "C22H10Br2F4", "space_group": "P-1", "property": "band gap under pressure", "method": {"name": "r²SCAN+rVV10, from cells of slightly less and more volume with the shape and atoms relaxed, at 0 K", "program": "dft", "known_error": "In our tests of r²SCAN on nine mostly stiff crystals without moments, the gap's dE/d ln V was on average 1.0 eV from the measured one and its dE/dP 7 meV per GPa, though a soft crystal's error per GPa can be many times that."}, "notes": ["Its molecules, chains or layers are only weakly bound to one another, so the modulus, and any slope per GPa, is rough.", "The remaining notes are on the crystal's structure and ground state.", "In a crystal of molecules, the gap in r²SCAN+rVV10 was typically 35 to 45% narrower than by G₀W₀ in our tests."], "caution": "Some of these results are doubtful; see the notes after them.", "structure": {"cell": {"a": 6.872, "b": 8.193, "c": 8.595, "alpha": 116.29, "beta": 89.99, "gamma": 102.22}, "sites": [["C", "2i", 0.0006, 0.4173, 0.1119], ["C", "2i", 0.071, 0.6911, 0.0632], ["C", "2i", 0.0721, 0.6093, 0.174], ["C", "2i", 0.3046, 0.1921, 0.5656], ["C", "2i", 0.3208, 0.1217, 0.6841], ["C", "2i", 0.3659, 0.3832, 0.6175], ["C", "2i", 0.3968, 0.2422, 0.8583], ["C", "2i", 0.4106, 0.1754, 0.9847], ["C", "2i", 0.4468, 0.5086, 0.7894], ["C", "2i", 0.4614, 0.4379, 0.9121], ["C", "2i", 0.4862, 0.2944, 0.153], ["H", "2i", 0.2433, 0.0967, 0.4318], ["H", "2i", 0.2745, 0.9723, 0.6426], ["H", "2i", 0.3494, 0.4378, 0.5254], ["H", "2i", 0.3569, 0.0268, 0.9439], ["H", "2i", 0.4949, 0.2412, 0.2476], ["Br", "2i", 0.0055, 0.6915, 0.7372], ["F", "2i", 0.1395, 0.8758, 0.1278], ["F", "2i", 0.1439, 0.718, 0.3407]], "relaxed_in": "r²SCAN+rVV10", "starting_structure": "a measured one from the Crystallography Open Database"}, "values": {"gap_slope_with_pressure_meV_per_GPa": -74.7, "gap_slope_with_log_volume_eV": 0.84, "least_direct_gap_slope_with_log_volume_eV": 0.84, "hydrostatic_bulk_modulus_GPa": 11.2}, "ground_state": {"method": "r²SCAN+rVV10", "program": "dft", "energy_above_hull_meV_per_atom": 241, "band_gap_eV": 2.63, "magnetic_order": "none"}, "notes_on_the_results": {"notes": ["With 2% less and more volume (steps of 0.02 in ln V), and the shape and atoms relaxed, the pressure changes by +0.25 and −0.20 GPa, which is a bulk modulus of 11.2 GPa. Each 1% of volume changes a by 0.47%, b by 0.29% and c by 0.28%, and the angles too.", "The r²SCAN+rVV10 gap changes by −17 meV when squeezed and by +16 meV when stretched, so dE/d ln V is 0.84 eV and dE/dP is −74.7 meV per GPa.", "The gap stays direct, so the least direct gap has nearly the same slope.", "A slope of under 1 eV in the volume is within the method's error, so even its sign is unsure."]}, "run_times": {"this_property": ["r²SCAN+rVV10 relaxation in a fixed cell, 11 runs (38 atoms, 120 k-points): from 21 s (2 steps) to 2.3 min (7 steps) on 16 vCPUs, summing to 12 min.", "r²SCAN+rVV10 single point with band energies, 3 runs (38 atoms, bands at 54 k-points): from 10 s to 40 s (both of those: 24 k-points) on 16 vCPUs, summing to 73 s.", "Together these used 3.5 vCPU-hours."]}}